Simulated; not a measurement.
{"material": "amorphous Hf₈₅La₁₅ oxynitride with 38% N", "family": "amorphous high-κ oxides", "design": {"base": "Hf", "second": "La", "second_percent": 15, "third": null, "third_percent": 0, "fourth": null, "fourth_percent": 0, "nitrogen": 38}, "nominal_atomic_percent": {"Hf": 32.47, "La": 5.73, "N": 23.48, "O": 38.31}, "method": "One cell of this glass, which learned potentials quenched from the melt and DFT then relaxed. One cell's values scatter about the glass's. Springs kept the hot anions from pairing. So fast a quench leaves more disorder than a real glass has, and the composition may really crystallise or unmix. VASP then calculated the cells in r²SCAN+rVV10 at one k-point, without spin. A cell counts as relaxed if no force is over 0.15 eV/Å. A learned potential proposes how the ions follow a strain or a field, and directions in which it slides are pinned. That can leave one cell's modulus a fifth too high. The moduli are Voigt's averages, an upper bound. Neighbours are counted within 1.32 times the cation's usual distance to its three nearest anions, and their means are over the cations. The mean bond length averages each kind of bond's median. The formation energy is from the elements' crystals and molecules, whose runs had their own cutoff and k-meshes, with no correction. The electrons' responses are plain r²SCAN's. The spectrum is of independent electrons on a finer mesh, with the empty bands raised by HSE06's shift. Tauc's line is fitted where α is 30,000 to 200,000 per cm, and no gap is given where it ends well below the cells' lowest transitions. The index is at 633 nm, from ε∞ in a finite field, with that spectrum's dispersion.", "check_against_measurements": {"summary": "Against measurements on dense films and bulk glasses of oxides and oxynitrides, this method's mean error, and its root-mean-square error in a change, were: density 1% low and 5% (45 cases); Young's modulus 18% low and 21% (29 cases); index 1% high and 3% (34 cases); dielectric constant κ 3% low and 37% (76 cases); Tauc gap 13% low and 23% (31 cases, and 1 with no value). Over amorphous materials of all sorts, they were 1% high and 2% for 50 bond lengths, and 1% high and 13% for 53 coordination numbers. No formation energy or thermal conductivity was compared.", "properties": {"density": {"bar": "met", "least_change_taken_as_resolved": "12%"}, "Young's modulus": {"bar": "missed, with an error in a change of 21% (23% among films), against a bar of 11% and 64% for predicting no change", "least_change_taken_as_resolved": "26%"}, "refractive index": {"bar": "missed, with an error in a change of 4.1% among films, against a bar of 3.5% and 19% for predicting no change", "least_change_taken_as_resolved": "7%"}, "dielectric constant κ": {"bar": "missed, with an error in a change of 37% (45% among films), against a bar of 15% and 90% for predicting no change", "least_change_taken_as_resolved": "57%"}, "Tauc gap": {"bar": "missed, with an error in a change of 23%, against a bar of 9% and 39% for predicting no change", "least_change_taken_as_resolved": "26%"}, "mean bond length": {"bar": "missed, with an error in a change of 2.7% among films, against a bar of 2% and 22% for predicting no change", "least_change_taken_as_resolved": "4%"}, "mean coordination number": {"bar": "missed, with an error in a change of 13% (15% among films), against a bar of 10% and 69% for predicting no change", "least_change_taken_as_resolved": "17%"}}}, "atoms_in_the_cell": {"Hf": 33, "La": 6, "N": 24, "O": 39}, "density_g_per_cm3": 9.369, "youngs_modulus_gpa": 146.504, "mean_coordination": 6.179, "mean_bond_length_angstrom": 2.212, "formation_energy_ev_per_atom": -2.93, "static_dielectric_constant": 25.584, "refractive_index": 2.38, "tauc_gap_ev": 3.54, "bulk_modulus_gpa": 134.883, "shear_modulus_gpa": 55.537, "electronic_dielectric_constant": 5.361, "hse06_gap_between_levels_at_gamma_ev": 3.506, "failures": [], "structure_from_the_learned_potential": {"cubic_cell_side_angstrom": 11.087, "positions_angstrom": {"Hf": [[0.2, 10.434, 2.49], [7.653, 4.071, 6.179], [1.636, 8.623, 10.517], [0.759, 10.893, 5.936], [4.257, 4.708, 8.753], [6.249, 9.89, 7.145], [7.548, 0.43, 9.568], [4.669, 8.118, 10.084], [2.658, 7.754, 2.89], [9.504, 2.438, 4.122], [7.899, 4.78, 2.496], [7.253, 6.878, 7.503], [0.511, 7.778, 5.492], [6.253, 7.753, 4.311], [5.624, 3.059, 1.168], [5.422, 6.291, 1.268], [9.898, 6.924, 9.848], [3.911, 0.518, 9.905], [9.548, 1.573, 7.464], [3.64, 10.577, 5.045], [1.001, 5.036, 3.667], [8.22, 1.14, 1.382], [2.016, 2.292, 7.938], [5.713, 1.798, 7.328], [2.389, 5.523, 0.183], [2.04, 2.269, 4.716], [10.288, 4.222, 0.727], [7.602, 4.011, 9.792], [5.864, 1.964, 4.094], [10.889, 7.314, 1.735], [0.148, 0.371, 9.893], [7.857, 8.721, 1.37], [9.913, 9.298, 7.912]], "La": [[2.26, 2.136, 1.504], [5.131, 10.344, 1.701], [10.993, 4.869, 7.324], [3.329, 7.688, 6.956], [8.363, 10.414, 4.699], [4.308, 4.951, 4.704]], "N": [[9.444, 4.861, 10.001], [5.921, 3.811, 3.049], [10.036, 5.52, 2.257], [5.62, 0.126, 8.711], [7.524, 2.561, 7.983], [2.504, 0.963, 6.417], [3.631, 9.794, 10.651], [6.47, 1.219, 2.3], [10.996, 9.38, 9.789], [1.609, 6.159, 2.111], [6.889, 9.287, 3.165], [11.028, 0.068, 7.815], [5.588, 0.295, 5.862], [2.688, 3.782, 3.553], [8.553, 7.891, 8.637], [0.671, 6.773, 10.831], [9.002, 3.031, 1.794], [6.738, 4.726, 0.53], [2.035, 1.189, 9.726], [7.729, 10.492, 0.254], [1.284, 0.392, 3.893], [8.192, 10.698, 7.667], [2.027, 9.269, 5.835], [6.062, 8.044, 0.479]], "O": [[7.698, 1.746, 4.914], [3.903, 1.273, 3.899], [9.703, 9.077, 2.342], [11.005, 5.856, 5.191], [10.092, 0.938, 5.51], [9.563, 3.238, 6.212], [9.469, 0.582, 2.943], [7.065, 2.175, 10.779], [2.349, 6.628, 4.72], [9.422, 1.283, 9.758], [4.637, 6.9, 3.217], [5.663, 3.258, 5.878], [4.491, 5.998, 10.294], [4.864, 8.843, 5.577], [0.055, 2.684, 8.249], [5.552, 8.145, 8.203], [4.198, 2.643, 8.436], [3.898, 4.141, 0.896], [2.819, 7.691, 9.166], [6.419, 5.14, 8.562], [0.631, 8.288, 3.533], [0.06, 7.429, 7.535], [3.466, 7.31, 0.893], [7.378, 8.44, 6.017], [3.604, 9.601, 3.251], [2.356, 4.524, 9.296], [8.433, 4.23, 4.318], [1.127, 3.844, 0.624], [7.128, 6.66, 2.615], [4.352, 1.408, 0.54], [0.369, 0.569, 0.921], [6.549, 5.984, 5.597], [8.653, 5.487, 7.154], [0.263, 3.088, 3.875], [1.369, 9.03, 1.41], [4.007, 5.508, 7.048], [9.153, 7.431, 0.472], [10.268, 9.31, 5.786], [1.807, 3.597, 6.319]]}}, "structure_relaxed_by_dft": {"cubic_cell_side_angstrom": 11.084, "positions_angstrom": {"Hf": [[0.194, 10.417, 2.515], [7.652, 4.054, 6.143], [1.637, 8.614, 10.521], [0.775, 10.903, 5.966], [4.273, 4.705, 8.783], [6.239, 9.881, 7.132], [7.536, 0.43, 9.575], [4.674, 8.122, 10.074], [2.659, 7.764, 2.885], [9.516, 2.435, 4.108], [7.918, 4.802, 2.485], [7.241, 6.867, 7.488], [0.503, 7.78, 5.487], [6.256, 7.76, 4.307], [5.635, 3.062, 1.157], [5.403, 6.288, 1.269], [9.896, 6.938, 9.835], [3.908, 0.521, 9.878], [9.538, 1.577, 7.459], [3.636, 10.571, 5.031], [1.012, 5.029, 3.674], [8.242, 1.129, 1.373], [2.031, 2.368, 7.978], [5.704, 1.795, 7.315], [2.381, 5.521, 0.205], [2.049, 2.272, 4.723], [10.288, 4.208, 0.708], [7.604, 4.018, 9.768], [5.861, 1.964, 4.089], [10.871, 7.322, 1.736], [0.139, 0.366, 9.888], [7.842, 8.698, 1.378], [9.895, 9.291, 7.898]], "La": [[2.264, 2.094, 1.473], [5.124, 10.361, 1.699], [10.967, 4.864, 7.314], [3.325, 7.661, 6.955], [8.356, 10.437, 4.726], [4.308, 4.965, 4.714]], "N": [[9.442, 4.878, 9.986], [5.928, 3.821, 3.051], [10.037, 5.504, 2.234], [5.626, 0.11, 8.686], [7.515, 2.557, 7.973], [2.521, 0.991, 6.442], [3.628, 9.8, 10.65], [6.485, 1.234, 2.289], [10.975, 9.357, 9.796], [1.603, 6.164, 2.118], [6.89, 9.312, 3.18], [11.006, 0.054, 7.829], [5.589, 0.286, 5.83], [2.705, 3.779, 3.552], [8.529, 7.883, 8.628], [0.669, 6.763, 10.831], [9.006, 3.028, 1.792], [6.752, 4.728, 0.526], [2.028, 1.19, 9.73], [7.701, 10.484, 0.263], [1.294, 0.384, 3.901], [8.195, 10.701, 7.645], [2.031, 9.264, 5.842], [6.034, 8.053, 0.5]], "O": [[7.706, 1.773, 4.933], [3.906, 1.271, 3.875], [9.687, 9.067, 2.349], [10.986, 5.867, 5.171], [10.112, 0.946, 5.517], [9.566, 3.232, 6.203], [9.476, 0.587, 2.952], [7.071, 2.174, 10.765], [2.337, 6.631, 4.731], [9.408, 1.276, 9.769], [4.632, 6.907, 3.223], [5.654, 3.255, 5.869], [4.492, 6.012, 10.303], [4.86, 8.836, 5.58], [0.05, 2.679, 8.264], [5.55, 8.133, 8.19], [4.223, 2.636, 8.466], [3.913, 4.155, 0.88], [2.823, 7.68, 9.17], [6.401, 5.158, 8.581], [0.628, 8.303, 3.531], [0.064, 7.398, 7.531], [3.452, 7.305, 0.901], [7.383, 8.441, 5.998], [3.603, 9.596, 3.24], [2.348, 4.467, 9.273], [8.442, 4.229, 4.299], [1.138, 3.84, 0.655], [7.135, 6.682, 2.614], [4.357, 1.403, 0.52], [0.375, 0.558, 0.937], [6.553, 5.98, 5.581], [8.629, 5.442, 7.184], [0.276, 3.083, 3.869], [1.373, 9.021, 1.415], [4.001, 5.482, 7.067], [9.148, 7.422, 0.474], [10.273, 9.314, 5.79], [1.782, 3.622, 6.306]]}}, "run_times": ["melt and quench on the learned potential PET-MAD-S 1.6 (with VASP's single points, to correct its pressure), 6 runs (100 to 102 atoms): 4,204 to 6,173 s each on 4 vCPUs (Intel Xeon).", "r²SCAN+rVV10 relaxation in VASP, 6 runs (100 to 102 atoms): 1,071 to 7,020 s each on 16 vCPUs (AMD EPYC, Intel Xeon).", "r²SCAN response to a field in VASP, 4 runs (102 atoms): 1,774 to 4,652 s each on 16 vCPUs (AMD EPYC, Intel Xeon).", "r²SCAN+rVV10 force constants in VASP, 4 runs (102 atoms): 1,076 to 1,213 s each on 16 vCPUs (AMD EPYC).", "r²SCAN+rVV10 elastic constants in VASP, 6 runs (100 to 102 atoms): 1,475 to 2,035 s each on 16 vCPUs (AMD EPYC).", "HSE06 levels in VASP, 4 runs (102 atoms): 472 to 572 s each on 16 vCPUs (AMD EPYC).", "r²SCAN optical spectrum in VASP, 4 runs (102 atoms): 1,140 to 1,505 s each on 16 vCPUs (AMD EPYC)."]}